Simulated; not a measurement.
{"formula": "Sr2MgMoO6", "space_group": "I4/m", "property": "point defect", "of": {"defect": "O vacancy", "site": ["O", "8h", 0.2239, 0.2946, 0]}, "method": {"name": "DD-RSH-CAM supercell at one k-point, with the atoms held where r²SCAN left them after a search in PBEsol, and corrected for its size", "program": "VASP 6.6.1, with our DFT code for the band gap and the permittivities, and pydefect 0.10.1 for the correction", "known_error": "Seven anion vacancies' levels were 0.2 eV from measured ones on average."}, "notes": ["The remaining notes are on the crystal's structure and ground state.", "A measured crystal that otherwise matches it is reported with a distortion to a lower symmetry, which the calculated one lacks.", "The gap in r²SCAN is typically 20 to 30% too narrow, by our tests."], "caution": "Some of these results are doubtful; see the notes after them.", "values": {"host_band_gap_eV": 4.63, "stable_charges": [2, 1, 0], "further_charges_may_be_stable": true, "transition_levels": [{"charges": "+2/+1", "above_valence_band_eV": 3.52, "below_conduction_band_eV": 1.11}, {"charges": "+1/0", "above_valence_band_eV": null, "below_conduction_band_eV": null}]}, "structure": {"cell": {"a": 5.559, "c": 7.959}, "sites": [["Sr", "4d", 0, 0.5, 0.25], ["Mg", "2a", 0, 0, 0], ["Mo", "2b", 0, 0, 0.5], ["O", "4e", 0, 0, 0.259], ["O", "8h", 0.2239, 0.2946, 0]], "relaxed_in": "r²SCAN", "starting_structure": "a measured one from the Crystallography Open Database"}, "ground_state": {"method": "r²SCAN", "program": "our DFT code", "energy_above_hull_meV_per_atom": 0, "magnetic_order": "none"}, "notes_on_the_results": {"notes": ["Charges from +2 to 0 were calculated, in a supercell of 60 atoms whose images lie 9.6 Å apart. There, at one mean-value k-point, away from Γ, VASP relaxed eight defect structures with PBEsol, and then, with r²SCAN, the best at each charge that the defect held. A relaxation stops, often at its first step in the second functional, once it is predicted to gain under 4 meV more in the first or 8 meV in the second, and that gain is counted. One that runs out of steps may have up to 50 meV left. The size correction (after Kumagai and Oba) uses a static permittivity of 21 to 25 by axis. Of three sites it is on the one that is lowest at a charge of +2, by 0.02 and 0.06 eV in PBEsol. Its other charges were started only there, and on another site its levels may differ.", "VASP then ran DD-RSH-CAM on two of the defect's structures and on the perfect cell, with the atoms held. Those are the states that were stable in r²SCAN or might become so, and the hybrid hasn't tested any other charge. The valence-band top is the perfect cell's highest level, moved by r²SCAN's step from its k-point to the true top, and the gap of 4.6 eV is DD-RSH-CAM's by our DFT code. DD-RSH-CAM's share of exact exchange falls from 100% at short range to 23% at long range, which is the inverse of the crystal's electronic permittivity, and is half way between at 0.3 Å. Where a band edge is made of d levels whose shell isn't full, DD-RSH-CAM's gap can be far too wide: by 1 to 3 eV in the monoxides from MnO to NiO (Liu et al., 2020, J. Phys.: Condens. Matter 32, 015502). In our tests it is 0.7 eV too wide in TiO₂, whose shell is empty, and in LiCoO₂, whose cobalt has no moment, it is 6.5 eV where HSE06 gives 4.2.", "As the Fermi level rises through the gap, the defect's charge goes from +2 to +1, then 0. (+2/+1) lies 3.52 eV above the valence-band top and 1.11 eV below the conduction-band bottom. (+1/0) isn't settled: at a charge of 0, a further electron may well be held like the one before it, but this method can't show by how much. It isn't known whether the defect can turn negative.", "Counting from the valence-band top, the study from r²SCAN's energies, in HSE06's gap of 3.5 eV, has (+2/+1) at 2.56 eV; (+1/0) not settled. That puts (+2/+1) 0.98 eV below HSE06's conduction-band bottom. That study's energy at a charge of +1 isn't plain r²SCAN's, whose self-interaction tends to spread a carrier. The trapped electron's energy is taken from its orbital, as calculated in the same structure without that carrier.", "At a charge of +2, its nearest Mo (at first 1.91 Å away) moves about 0.2 Å outwards, and its nearest Mg (at first 2.06 Å away) moves about 0.15 Å outwards. At a charge of +1, with one unpaired electron and 84% of the atoms' spin on one Mo, its nearest Mo (at first 1.91 Å away) moves about 0.25 Å outwards, and its nearest Mg (at first 2.06 Å away) moves about 0.15 Å outwards.", "With self-interaction taken out, the study in r²SCAN traps an electron 0.98 eV from the conduction-band bottom, at a charge of +1. Methods can differ by half an eV or more on such a carrier, even on one structure.", "The remaining notes are on the crystal's structure and ground state.", "The crystal's relaxation began in space group P-1 with 10 atoms in the primitive cell, and ended within 0.03 Å of the higher symmetry of space group I4/m."]}, "run_times": {"this_property": ["Our DFT code, r²SCAN DFPT permittivity and Born charges with their ground state (10 atoms, 5×5×5 k-mesh, further k-points of its own for the field's response): 16 s on 16 vCPUs (AMD EPYC).", "Our DFT code, RPA@r²SCAN dielectric matrix at one q-point with its ground state (10 atoms, 4 k-points, 1,104 empty bands, 150 eV screening cutoff): 11 s on 16 vCPUs (AMD EPYC).", "Our DFT code, DD-RSH-CAM single point (10 atoms, 4×4×4 k-mesh): 43 s on 16 vCPUs (AMD EPYC).", "Our DFT code, DD-RSH-CAM's screened stand-in single point with band energies (10 atoms, 4×4×4 k-mesh, bands at 1 k-point): 52 s on 16 vCPUs (AMD EPYC).", "Our DFT code, r²SCAN single point (10 atoms, 4×4×4 k-mesh): 7 s on 4 vCPUs (AMD EPYC).", "Our DFT code, r²SCAN single point (10 atoms, 7×7×7 k-mesh): 10 s on 16 vCPUs (AMD EPYC).", "Our DFT code, HSE06 single point with band energies (10 atoms, 4×4×4 k-mesh, bands at 1 k-point): 35 s on 16 vCPUs (AMD EPYC).", "Our DFT code, r²SCAN single point with band energies (10 atoms, 210 k-points, bands at 4 k-points): 16 s on 4 vCPUs (AMD EPYC).", "Our DFT code, r²SCAN DFPT Γ-point phonons, permittivity and Born charges with their ground state (10 atoms, 5×5×5 k-mesh, further k-points of its own for the field's response): 34 s on 16 vCPUs (AMD EPYC).", "pydefect, finite-size charge corrections, 11 runs: 2 to 3 s each on 4 vCPUs (AMD EPYC), summing to 24 s.", "Its runs, timed or not, include those on the perfect crystal, and the semilocal search for the defect's structures."]}}